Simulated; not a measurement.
{"formula": "Sn0.619Mo0.381S2", "space_group": "P-3m1", "property": "random alloy", "of": {"alloy": "Sn1-xMoxS2", "x": 0.381}, "method": {"name": "r²SCAN+rVV10 on a special quasirandom cell of 63 atoms, at 0 K and without the entropy of mixing; the gap is HSE06's without spin–orbit coupling, from that cell's highest filled level to its lowest empty one", "program": "The DFT code, and icet 4.0 for the arrangement", "known_error": "In our one test on a magnet of a 4d or 5d metal HSE06's gap was about 2 eV wider than the measured one, and in 44 magnetic insulators of 3d metals it missed by 0.7 eV on average."}, "notes": ["The gap is that of one small arrangement, whose outermost levels may lie on a few atoms, so it can differ in a larger cell.", "Without a U, r²SCAN's gap in a compound with moments on an open d shell can be several times too narrow, or missing.", "HSE06 can hold up the moments of an open d shell, and open a false gap in a compound that is really a metal, or make a real gap far too wide.", "The distances are means over each shared site's 6 nearest atoms.", "The formation energy is relative to bcc Mo, grey Sn and orthorhombic S₈."], "caution": "Some of these results are doubtful; see the notes after them.", "values": {"band_gap_eV": 0.84, "mixing_energy_meV_per_atom": 40.5, "interaction_parameter_eV_per_shared_site": 0.516, "formation_energy_eV_per_atom": -0.549, "net_spin_moment_μB_per_atom": 0.1, "mean_sizes_of_spin_moments_in_atomic_spheres_μB": {"Mo": 0.56}, "density_g_per_cm3": 4.42, "volume_Å3_per_atom": 21.8, "volume_above_vegards_law_percent": 3.8, "mean_nearest_neighbour_distances_Å": {"Sn–S": 2.57, "Mo–S": 2.47}}, "structure": {"cell": {"a": 3.586, "c": 5.873}, "sites": [[{"Sn": 0.619, "Mo": 0.381}, "1a", 0, 0, 0], ["S", "2d", "1/3", "2/3", 0.2448]], "relaxed_in": "r²SCAN+rVV10", "starting_structure": "one between the relaxed SnS2 and MoS2, both begun in the structure of SnS2, which is a measured one from the Crystallography Open Database"}, "ground_state": {"method": "r²SCAN+rVV10", "program": "dft", "energy_above_hull_meV_per_atom": 152}, "notes_on_the_results": {"notes": ["Those differ slightly, which adds to the error of any difference between the runs, and can by itself fail a check.", "By a learned potential, MoS2 would distort in this structure and gain 77 meV per atom. Its energy and volume leave that out, while the alloy's cell was free to distort, so the mixing energy may be too low, and the departure from Vegard's law may be the distortion's.", "Among measured and predicted phases the hull is of SnS2 (P-3m1) and MoS2 (P6_3/mmc), and lies 111 meV per atom below the end members in this structure, from which the mixing energy is taken.", "Neither end member was found to have moments, and the cell was started with parallel spins on Mo. Another cell, which was started without spin, gave a mixing energy of 45.4 meV per atom, at x = 0.381. No other start was tried, so a lower state may exist.", "Of its spins, 1 of the 5 on Mo ended against the net moment, and 1 of the 5 on Mo had turned over.", "Two Mo atoms in the cell lie only 2.81 Å apart, against 3.47 for the nearest two of Sn, so its values may be those of bonded pairs.", "The structure is the supercell's average, in SnS2's symmetry, and the atoms lie up to 0.58 Å from its sites. A learned potential took the relaxation's first steps, and DFT finished it."]}, "run_times": {"this_property": ["The learned potential PET-MAD, first guess at the structure, which DFT may not use, 2 runs (3 atoms): 8 to 9 s each on 4 vCPUs.", "r²SCAN+rVV10 single point, 2 runs (3 atoms): 8 s (108 k-points) and 10 s (144 k-points, spin-polarised) on 4 vCPUs (AMD EPYC 7R43).", "r²SCAN+rVV10 relaxation, 2 runs (3 atoms): 5 s (144 k-points, 7 steps) and 12 s (700 k-points, 4 steps) on 4 vCPUs (Intel Xeon).", "r²SCAN+rVV10 single point with band energies, 3 runs (3 atoms, 196 k-points): from 3 s (bands at 15 k-points) to 5 s (bands at 127 k-points) on 4 vCPUs (Intel Xeon 6975P-C), summing to 12 s.", "r²SCAN+rVV10+SOC single point with band energies (3 atoms, 108 k-points, bands at 12 k-points): 4 s on 4 vCPUs (Intel Xeon 6975P-C).", "r²SCAN+rVV10 single point, 8 runs: from 5 s (3 atoms, 726 k-points, light settings) to 10 s (6 atoms, 363 k-points, spin-polarised, light settings) on 4 vCPUs (AMD EPYC), summing to 57 s.", "r²SCAN+rVV10 single point, 4 runs: from 6 s (6 atoms, 432 k-points, spin-polarised, light settings) to 8.1 min (63 atoms, 80 k-points, spin-polarised) on 16 vCPUs (AMD EPYC), summing to 11 min.", "r²SCAN+rVV10 relaxation, 4 runs (3 atoms): from 10 s (375 k-points, 7 steps) to 13 s (972 k-points, 8 steps) on 4 vCPUs (AMD EPYC), summing to 47 s.", "r²SCAN+rVV10 relaxation, 2 runs: 12 s (3 atoms, 4,356 k-points, 7 steps) and 2.8 min (63 atoms, 36 k-points, 6 steps) on 16 vCPUs (AMD EPYC).", "r²SCAN+rVV10 single point with band energies (3 atoms, 1,029 k-points, bands at 452 k-points): 5 s on 4 vCPUs (AMD EPYC).", "r²SCAN+rVV10 single point with band energies, 2 runs (63 atoms, 80 k-points, spin-polarised): 7.7 min (bands at 25 k-points) and 10 min (bands at 96 k-points) on 16 vCPUs (AMD EPYC).", "The learned potential PET-OMat, relaxations of the shaken end members, with the choice of their supercell (63 atoms): 75 s on 4 vCPUs (AMD EPYC).", "icet and the learned potential PET-OMat, search for a special quasirandom structure, and its relaxation to start DFT from (63 atoms): 73 s on 4 vCPUs (AMD EPYC).", "r²SCAN+rVV10 relaxation, unconverged, 2 runs (63 atoms, 36 k-points): 3.8 min (6 steps) and 12 min (spin-polarised, 7 steps) on 16 vCPUs (AMD EPYC).", "r²SCAN+rVV10 relaxation, with its SCF unconverged (63 atoms, 36 k-points, spin-polarised): 65 min on 16 vCPUs (AMD EPYC).", "r²SCAN+rVV10 relaxation, unconverged (63 atoms, 36 k-points, spin-polarised, 6 steps): 4.4 h on 32 vCPUs (Intel Xeon).", "r²SCAN+rVV10 relaxation, unconverged, 2 runs (63 atoms, 36 k-points, spin-polarised, 6 steps): 64 to 69 min each on 16 vCPUs (AMD EPYC).", "r²SCAN+rVV10 relaxation (63 atoms, 36 k-points, spin-polarised, 4 steps): 44 min on 16 vCPUs (AMD EPYC).", "HSE06 single point with band energies, 2 runs (63 atoms, 4 k-points, spin-polarised): 81 min (bands at 2 k-points) and 2.1 h (bands at 7 k-points) on 32 vCPUs.", "PBEsol+U single point, 7 runs (63 atoms, 4 k-points, spin-polarised): 23 to 35 s each on 16 vCPUs (AMD EPYC), summing to 3.4 min.", "PBEsol+U search for the lowest filling of the orbitals (63 atoms, 4 k-points, spin-polarised, light settings): 6.5 min on 16 vCPUs (AMD EPYC).", "HSE06 single point with band energies (63 atoms, 4 k-points, bands at 2 k-points, spin-polarised): 4.1 min on 32 vCPUs (AMD EPYC).", "Together these used 333 vCPU-hours.", "Of these, the runs added for a random alloy's supercell (methods run: a learned potential, r²SCAN+rVV10, HSE06, PBEsol+U) used 333 vCPU-hours.", "A calculation may also rest on runs that weren't added for it.", "Its runs, timed or not, include those on its pure end members."]}}